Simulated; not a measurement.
{"step": "Ti(cyclo[CCHCHCHCHCH])* → Ti* + cyclo[CCHCHCHCHCH]*", "face": "C54-TiSi₂(131)", "about": "Part of a network of reactions for the thermal atomic layer deposition of TiSi2 on itself. The slab was cut from the crystal at rev-vdW-DF2's lattice (a = 4.805, b = 8.267, c = 8.541 Å), and is 7.5 Å thick, with its lowest 50% of atoms held and Si and Ti outermost. In rev-vdW-DF2 its surface energy is 10% above that of the lowest face that was tried, (111), at chemical potentials midway between those of the film's equilibria with its two neighbouring solids. In rev-vdW-DF2's tests of this slab with Cl, CO and an adatom, a finer k-mesh than the energies' moved an energy of adsorption by up to 0.01 eV (0.8%), a wider cell (where the site was the same) by 0.008 eV (0.5%), and more held layers by 0.01 eV (0.7%), where the percentages are of those energies' mean size. By rev-vdW-DF2's static energies this ending would take up more Si even at the film's Si-poor limit, so a lone fragment here binds to a face that would probably be partly covered. The film is taken to be this form of the crystal, though it may grow in another, or be amorphous.", "method": "Plane-wave PAW DFT in our DFT code. rev-vdW-DF2 made the structures and vibrations, from starts that learned potentials proposed, and r²SCAN+rVV10, optB88-vdW and RPBE are single points on those structures. optB88-vdW is close kin to rev-vdW-DF2, so their agreement shows little, and RPBE has no dispersion, so it binds large fragments too weakly. A star marks what is adsorbed. Each fragment is alone in its cell on a clean face, where a film that grows is crowded and rough. Energies are electronic, with no zero-point energy unless they say so. The slab is Ti24Si48, with its lowest 36 atoms held, in a cell of 1.11 nm² by 25 Å, with a dipole correction. Its k-mesh is 2×2 shifted for structures and 3×3 shifted for energies, which are extrapolated from a Gaussian smearing of 0.2 eV. Each energy had a search for lower electronic states. rev-vdW-DF2's also tested for a magnet, and the other methods have spin only where it found one. Wavenumbers are with the slab held still, so by the reduced mass the stretch of a bond to one of its atoms is too low, by up to about half where that atom is much the lighter. Reactants and products are each at their lowest found, and apart, from runs that aren't among those timed here. Atoms count as bonded within 1.22 times the sum of their covalent radii plus 0.1 Å, and hollows of different stacking aren't told apart.", "search": "The learned potential PET-MAD began 32 scans, and refined the lowest, which it also tried at 24 other places. Another learned potential climbed from 32 copies of the lowest tops. DFT tried 3 of the lowest paths, and a lower one may exist. Moves between sites and conformers are taken to be faster than the step. One calculator jumped between all these structures, which is the likely cause of any warning on its trajectory's energy.", "known_errors": ["Against 15 barriers of small molecules on Ru, Rh, Ir and NiAl, derived from measurements (three are those of functionals that match molecular beams, one of them RPBE), the mean absolute error was 0.41 eV (46% of the mean size) in rev-vdW-DF2, 0.50 (55%) in r²SCAN+rVV10, 0.35 (39%) in optB88-vdW and 0.16 (18%) in RPBE. On average rev-vdW-DF2 put the 7 from the gas 0.56 eV (77%) too low, the 5 splittings on the surface 0.29 eV (31%) too low and the 3 recombinations 0.28 eV (22%) too high. In rev-vdW-DF2, 29 differences between them of over 0.2 eV (0.87 on average) were 58% off, and 86% had the right sign. So rev-vdW-DF2 missed our pass mark (0.2 eV and 25%, with differences under 50% off and 85% right in sign). RPBE met it. Trends between faces are barely tested. No measured case had a halogen, a precursor or a large ligand, or was on Mo or a silicide.", "In all 26 whole reactions that were checked against tabulated enthalpies (of metal halides, carbonyls and RuO₄), all four methods put the way from the gaseous precursor to the film too far uphill, by a mean 1.6 to 1.9 eV a molecule (47% to 57% of the mean size). Their spread doesn't show this error, and how it's shared among the steps is unknown.", "A random 162 steps were searched again on PET-MAD alone, about three times as hard and from another seed. In rev-vdW-DF2 its top was over 0.1 eV lower (about 14% of a typical barrier) in 24, and that much higher in 11. Only 10 of the lower ones were converged saddles that lead to the products, and those were at most 0.5 eV lower.", "As a test of the program alone, VASP made r²SCAN+rVV10 single points on the same structures for 1099 steps of smaller fragments without spin. Its barriers differed from our DFT code's by a mean 0.004 eV (0.6% of their mean size), and by at most 0.03."], "outcome": "The top is a saddle that was converged on DFT's forces, with a negative curvature along its mode. DFT relaxations from its two sides gave the structures before and after it. Those could stop at 0.05 eV/Å, so either may be a shelf and no true minimum.", "top_above_the_reactants_eV": {"rev-vdW-DF2": 1.7, "r²SCAN+rVV10": 1.79, "optB88-vdW": 1.59, "RPBE": 1.79, "range": "0.20 eV, 12% of their mean size (0.20 eV without RPBE)"}, "reaction_energy_eV": {"rev-vdW-DF2": 0.74, "r²SCAN+rVV10": 0.84, "optB88-vdW": 0.66, "RPBE": 0.83, "range": "0.18 eV, 23% of their mean size (0.18 eV without RPBE)", "signs": "agree"}, "rates": {"about": "By transition-state theory, at kT/h over the highest in free energy of the top and the two sides, with no tunnelling, diffusion or count of equivalent paths. Where two fragments meet, a constant is per site, and is to be multiplied by both coverages. The adsorbate's atoms vibrate harmonically on a rigid slab, with imaginary modes and those under 50 cm⁻¹ raised to that, which understates the entropy of what is loosely bound.", "°C": [200, 300, 400], "forward": {"rev-vdW-DF2_zero_point_change_to_the_top_eV": -0.04, "rev-vdW-DF2_prefactor_over_the_top_at_300_°C_per_s": "1.3e+13", "log10_rate_constant_per_s": {"rev-vdW-DF2": [-4.6, -1.5, 0.7], "r²SCAN+rVV10": [-5.6, -2.3, 0.1], "optB88-vdW": [-3.4, -0.5, 1.6], "RPBE": [-5.6, -2.3, 0.0], "range": [2.2, 1.8, 1.6], "range_without_RPBE": [2.2, 1.8, 1.5]}}, "backward": {"rev-vdW-DF2_zero_point_change_to_the_top_eV": -0.1, "rev-vdW-DF2_prefactor_over_the_top_at_300_°C_per_s": "1.7e+13", "log10_rate_constant_per_s": {"rev-vdW-DF2": [4.0, 5.7, 6.9], "r²SCAN+rVV10": [4.2, 5.8, 7.0], "optB88-vdW": [4.4, 6.0, 7.1], "RPBE": [4.0, 5.6, 6.8], "range": [0.4, 0.4, 0.3], "range_without_RPBE": [0.4, 0.3, 0.2]}}}, "in_rev-vdW-DF2": {"apart": {"Ti(cyclo[CCHCHCHCHCH])*": "Ti to 2 Si and 3 Ti; C to 1 Si and 2 Ti; C to 1 Ti (×2); H to 1 Ti", "Ti*": "Ti to 4 Si and 1 Ti", "cyclo[CCHCHCHCHCH]*": "C to 1 Si and 1 Ti; C to 1 Ti (×5)"}, "along_the_path": {"before": {"eV_against_the_top_on_the_structures_mesh": -0.96, "parting_Ti1–C5_Å": 2.18, "bonded": "Ti to 2 Si and 3 Ti; C to 1 Si and 1 Ti; C to 1 Ti (×3)"}, "top": {"eV_against_the_top_on_the_structures_mesh": 0.0, "parting_Ti1–C5_Å": 2.29, "bonded": "Ti to 3 Si and 2 Ti; C to 1 Si and 1 Ti; C to 1 Ti (×4)"}, "after": {"eV_against_the_top_on_the_structures_mesh": -0.76, "parting_Ti1–C5_Å": 4.11, "bonded": "Ti to 4 Si and 1 Ti; C to 1 Si and 1 Ti; C to 1 Ti (×5)"}}, "at_the_top": {"bonds_to_the_slab_Å": {"Ti1–Ti(s)": [2.33, 3.08], "Ti1–Si(s)": [2.73, 2.78, 3.04], "C2–Si(s)": [1.9], "C2–Ti(s)": [2.29], "C3–Ti(s)": [2.6], "C7–Ti(s)": [2.54], "C9–Ti(s)": [2.38], "C11–Ti(s)": [2.31]}, "own_bonds_Å": {"C2–C3": 1.41, "Ti1–C5": 2.29, "C3–C5": 1.43, "Ti1–C7": 2.44, "C5–C7": 1.46, "C7–C9": 1.42, "C2–C11": 1.45, "C9–C11": 1.41}, "bader_charge_e": -0.48, "bader_charges_e": {"Ti1": 0.97, "C2": -0.78, "C3": -0.08, "C5": -0.23, "C7": -0.26, "C9": -0.11, "C11": -0.16}, "work_function_eV": {"clean": 4.38, "with_it": 3.72}, "d_band_centre_of_the_bonded_atoms_when_clean_eV": 1.09, "moment_of_the_cell_μB": 1.08, "largest_move_of_a_slab_atom_Å": 0.31, "wavenumbers_cm-1": "99i 81 125 179 192 197 216 240 313 413 422 462 587 609 645 712 810 820 865 910 951 987 1015 1072 1119 1235 1325 1330 1376 1407 1427 2958 2994 2999 3047 3080", "structure_Å": "Ti1 0.00 0.00 1.47; C2 -2.51 3.31 1.62; C3 -2.48 1.97 2.06; H4 -3.39 1.36 1.93; C5 -1.35 1.38 2.70; H6 -1.49 0.58 3.44; C7 -0.11 2.15 2.62; H8 0.81 1.77 3.07; C9 -0.16 3.55 2.36; H10 0.73 4.17 2.52; C11 -1.37 4.15 1.95; H12 -1.47 5.23 1.93; Ti(s) 0.18 -0.26 -0.84; Si(s) 0.69 -2.65 0.14; Ti(s) -0.78 2.71 0.23; Si(s) -1.93 -1.50 0.14; Si(s) 1.84 1.44 0.06; Si(s) -3.56 3.97 0.18"}}, "run_times": ["a search for a fragment's poses with the learned potential PET-MAD (84 atoms): 868 s on 16 vCPUs (Intel Xeon).", "a search for a step's saddles with the learned potential PET-MAD (84 atoms): 2,525 s on 16 vCPUs (AMD EPYC).", "rev-vdW-DF2 search for a saddle and its ends in our DFT code, with the learned potential PET-MAD choosing the steps, 3 runs (84 atoms): 303 to 4,752 s each on 16 vCPUs (AMD EPYC, Intel Xeon).", "rev-vdW-DF2 relaxation of a slab in our DFT code (72 atoms): 31 s on 16 vCPUs (AMD EPYC).", "rev-vdW-DF2 single point on a slab in our DFT code, with a search for lower electronic states, 3 runs (72 to 84 atoms): 14 to 595 s each on 16 vCPUs (AMD EPYC, Intel Xeon).", "r²SCAN+rVV10 single point on a slab in our DFT code, with a search for lower electronic states, 2 runs (72 to 84 atoms): 104 to 325 s each on 16 vCPUs (AMD EPYC).", "optB88-vdW single point on a slab in our DFT code, with a search for lower electronic states, 2 runs (72 to 84 atoms): 31 to 160 s each on 16 vCPUs (AMD EPYC).", "RPBE single point on a slab in our DFT code, with a search for lower electronic states, 2 runs (72 to 84 atoms): 40 to 270 s each on 16 vCPUs (AMD EPYC, Intel Xeon).", "searches for saddles and their ends with a learned potential, and not DFT (84 atoms): 39 s on one shared H100.", "rev-vdW-DF2 force constants of an adsorbate by finite differences in our DFT code, 2 runs (84 atoms): 682 to 885 s each on 16 vCPUs (AMD EPYC)."]}